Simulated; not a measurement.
{"formula": "YRh3P2", "space_group": "C2/m", "property": "Bader charges", "method": {"name": "r²SCAN, with Bader's analysis of the density", "program": "our DFT code", "known_error": "In our tests on over 100 crystals, our DFT code's and VASP's mean charges of an element differed by 0.01 e in the median, and by about 0.3 e at most, in perchlorates, where our DFT code's match a calculation with all the electrons."}, "notes": ["Sites are numbered by element in the order of the structure's list, and are given only where an element's atoms differ by 0.05 e or more.", "A Bader charge is not an oxidation state: in a salt it's usually smaller, and in an alloy it also counts how the atoms share the space.", "Our own script averages the atoms' charges, and gives any maximum of the density on a bond between two like atoms of a non-metal or metalloid to those atoms.", "Electrons between the atoms, as in an electride, count as an atom's unless the density has a maximum there."], "caution": "The crystal's structure or ground state is in some doubt; see the notes after the results.", "values": {"mean_charges_e": {"Y": 1.81, "Rh": -0.33, "P": -0.41}, "charges_of_unlike_sites_e": {"Rh1": -0.3, "Rh2": -0.29, "Rh3": -0.3, "Rh4": -0.38, "Rh5": -0.36, "P1": -0.42, "P2": -0.28, "P3": -0.54}, "mean_basin_volumes_Å3": {"Y": 14.0, "Rh": 16.1, "P": 14.9}}, "structure": {"cell": {"a": 15.686, "b": 3.849, "c": 9.601, "beta": 107.49}, "sites": [["Y", "2a", 0, 0, 0], ["Y", "4i", 0.1541, 0, 0.6929], ["Rh", "2d", 0, 0.5, 0.5], ["Rh", "4i", 0.0408, 0, 0.324], ["Rh", "4i", 0.2226, 0, 0.3942], ["Rh", "4i", 0.3227, 0, 0.048], ["Rh", "4i", 0.3724, 0, 0.7943], ["P", "4i", 0.1988, 0, 0.1333], ["P", "4i", 0.3626, 0, 0.5491], ["P", "4i", 0.4605, 0, 0.2214]], "relaxed_in": "r²SCAN", "starting_structure": "a calculated one from the Alexandria database"}, "ground_state": {"method": "r²SCAN", "program": "our DFT code", "energy_above_hull_meV_per_atom": 13, "magnetic_order": "none"}, "notes_on_the_results": {"notes": ["The remaining notes are on the crystal's structure and ground state.", "The crystal lies 13 meV per atom above another structure of this formula, one built by analogy with a form of YCo₃P₂, in space group Pmmn."]}, "run_times": {"this_property": ["Our DFT code, r²SCAN single point with Bader charges (18 atoms, 375 k-points): 31 s on 16 vCPUs (AMD EPYC)."]}}